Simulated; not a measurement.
{"formula": "CdCr2SeS3", "space_group": "Imm2", "property": "effective masses", "method": {"name": "r²SCAN without spin–orbit coupling or phonons, as the bare bands' conductivity masses, averaged over each edge's carriers at 300 K", "program": "The DFT code and BoltzTraP2 26.3.1", "known_error": "We have no test on magnets or on bands as narrow as its holes', whose masses depend strongly on the functional, and whose real carriers often hop as small polarons."}, "notes": ["A carrier's mass is the harmonic mean over directions.", "The distance to the next band is the least at one k-point, among the states within 0.1 eV of the edge.", "A density-of-states mass is that of one band with both spins which would hold as many carriers.", "The moments are held in their order, which a real crystal may have lost at 300 K. Another order, even of nearly the same energy, can halve or double a heavy mass.", "The remaining notes are on the crystal's structure and ground state.", "r²SCAN can choose the wrong magnetic order, or give one to a crystal that really has none."], "caution": "The crystal's structure or ground state is in some doubt; see the notes after the results.", "structure": {"cell": {"a": 7.343, "b": 7.386, "c": 10.411}, "sites": [["Cd", "2a", 0, 0, 0], ["Cd", "2b", 0, 0.5, 0.275], ["Cr", "4c", 0.2484, 0, 0.3991], ["Cr", "4d", 0, 0.2436, 0.645], ["Se", "4c", 0.2731, 0, 0.1565], ["S", "4c", 0.2217, 0, 0.6327], ["S", "4d", 0, 0.2173, 0.413], ["S", "4d", 0, 0.286, 0.877]], "relaxed_in": "r²SCAN", "starting_structure": "a calculated one from the Materials Project"}, "values": {"electron_mass_mₑ": 0.38, "electron_masses_by_direction_mₑ": {"along b": 0.37, "along a": 0.39, "along c": 0.39}, "electron_density_of_states_mass_mₑ": 0.24, "effective_density_of_conduction_states_at_300_K_per_cm3": 3e+18, "conduction_bottom_at": "Γ", "distance_to_the_next_conduction_band_of_its_spin_eV": 0.15, "distance_to_the_conduction_bottom_of_the_other_spin_eV": 0.06, "hole_mass_mₑ": 3.3, "hole_masses_by_direction_mₑ": {"along a": 2.7, "along b": 3.1, "along c": 4.5}, "hole_density_of_states_mass_mₑ": 4.5, "effective_density_of_valence_states_at_300_K_per_cm3": 2.4e+20, "valence_top_at": "Γ", "distance_to_the_next_valence_band_of_its_spin_eV": 0.0, "distance_to_the_valence_top_of_the_other_spin_eV": 0.06}, "ground_state": {"method": "r²SCAN", "program": "dft", "energy_above_hull_meV_per_atom": 8, "magnetic_order": "ferromagnetic"}, "notes_on_the_results": {"notes": ["The remaining notes are on the crystal's structure and ground state.", "Without a U, the gap in r²SCAN of a compound with moments on an open d shell can be several times too narrow."]}, "run_times": {"this_property": ["r²SCAN single point with band energies, 7 runs (14 atoms, 128 k-points, spin-polarised): from 19 s (bands at 38 k-points) to 1.7 min (bands at 320 k-points) on 16 vCPUs, summing to 7.0 min.", "BoltzTraP2, band interpolation and Boltzmann transport (14 atoms, 12 bands, 601 irreducible k-points): 23 s on 4 vCPUs (Intel Xeon).", "Together these used 1.9 vCPU-hours."]}}